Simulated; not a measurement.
{"compound": "Al(py)Br3", "formula": "C5H5AlBr3N", "g_per_mol": 345.8, "ligands_with_charges_guessed_from_their_bond_lengths": {"py": "c1ccncc1, bound by 1 N", "Br": "[Br-], bound by 1 Br"}, "crystal": "The start is a measured structure (at 123 K, Alexey Y. Timoshkin et al., 2012, doi:10.1021/ic301507c; COD 4330869). As it's used here, it's in P2_1/c and is made of molecules, with 4 C5H5AlBr3N in a primitive cell.", "method": "Plane-wave PAW DFT in VASP 6.6.1, at 520 eV, without spin–orbit coupling. rev-vdW-DF2 relaxed the crystal, with its cell and in its starting symmetry unless a mode at Γ proved clearly unstable, and the free molecule. r²SCAN-D4, r²SCAN+rVV10 and, in all but the dearest crystals, PBE0-D4 are single points on those structures. The compound is taken to stay this crystal and to evaporate whole: melting, other crystal forms, the loss of a ligand and decomposition weren't calculated, so a value doesn't show that it can be sublimed. Each molecule is in a cube that keeps it over 9 Å from its images, with a dipole correction. The crystal's k-mesh is 3×2×1 for its energies, in a primitive cell of 6.7×9.3×16.1 Å. PBE0's exact exchange is cut off at 7 Å in both phases. No larger or smaller molecule was tried in the vapour. Its vibrations weren't calculated, so it has no vapour pressure, and the crystal's stability is untested.", "known_errors": ["In a check against measurements, rev-vdW-DF2 met our marks for enthalpies and temperatures, but missed our mark for changes between like compounds. They're mostly halides, carbonyls, cyclopentadienyls and β-diketonates, with no amide or alkoxide. Some vibrations, single points and gases' shapes were redone after its first scores.", "On 69 measured crystals the enthalpy's mean error was 13% in rev-vdW-DF2, 13% in r²SCAN-D4, 19% in r²SCAN+rVV10 and 11% in PBE0-D4, with biases of +8%, +3%, +17% and +3%. Part of that is the measurements', as two of one compound differ by 13% on average, in the 39 that have several. In rev-vdW-DF2 the change between 92 like pairs was off by 14 kJ/mol (81% of its mean size), with the right sign in 40 of the 53 changes of 10 kJ/mol or more.", "On 29, the kelvins at which a measured pressure is reached were off by 8%, 12%, 8% and 12%, in that order of methods, and the pressures by a mean 1.0, 1.6, 1.0 and 1.7 powers of ten. For the 16 metal-organics, hypothetical packings included, log10 of the calculated pressure over the measured one averaged +1.2, +1.9, +0.1 and +2.4, and 9 M(acac)3's entropies of sublimation were 12 to 20% too high, which r²SCAN+rVV10's high enthalpies offset.", "Hypothetical packings were off by 24% in 25 enthalpies and 15% in 6 temperatures, in rev-vdW-DF2. The worst temperature, ZrBr4's, was off by -44%.", "A second DFT program, our DFT code, repeated 44 early crystals' static energies on the same structures. It differed by a mean 1.5% in r²SCAN+rVV10, but was always lower in rev-vdW-DF2: by 4 to 7% for compounds with carbon, and by up to 18% for halides.", "In small crystals, 680 eV (six tested) or finer grids (five) moved the static energies by 0.6% at most. Another 3 Å on the least vacuum and the mesh's least repeat (eleven) moved them by up to 0.3%, or 2% in SbI3. A larger cell for the vibrations moved six crystals' entropies by up to 1.6%, and their lowest optical modes by up to 7%, but in 39 whose first cell had forces of over 0.04 eV/Å it moved the entropy by up to 6%, and in 17 of those a low mode by 10 to 58%. ", "For a random 30 early molecules of over 35 atoms, a longer search of the gas's shapes, from another seed, gained at most 0.6 kJ/mol (0.3% of the static energy). "], "spin": {"net_unpaired_electrons": "0", "about": "No other spin of the crystal's own molecule was calculated."}, "sublimation": [{"change": "Al(py)Br3, crystal → Al(py)Br3, gas", "static_energy_kJ_per_mol": {"rev-vdW-DF2": 117.4, "r²SCAN-D4": 108.6, "r²SCAN+rVV10": 117.2, "PBE0-D4": 119.4, "range": "10.8 kJ/mol, 9% of their mean size"}, "enthalpy_at_298_K_kJ_per_mol_guessed_as_2RT_less": {"rev-vdW-DF2": 112.4, "r²SCAN-D4": 103.6, "r²SCAN+rVV10": 112.2, "PBE0-D4": 114.4, "range": "10.8 kJ/mol, 10% of their mean size"}}], "parts_of_the_first_static_energy_kJ_per_mol": {"parting_the_rigid_molecules_in_rev-vdW-DF2": 124.4, "their_relaxing_in_the_gas_in_rev-vdW-DF2": -7.0, "the_D4_term_of_r²SCAN-D4": 47.5, "the_D4_term_of_PBE0-D4": 92.7}, "in_rev-vdW-DF2": {"mean_bonds_Å": {"measured": {"Al–Br": 2.275, "Al–N": 1.935}, "relaxed_crystal": {"Al–Br": 2.305, "Al–N": 1.949}, "gas": {"Al–Br": 2.292, "Al–N": 1.992}}, "crystal": {"density_g_per_cm3": 2.351, "short_contacts_between_molecules_Å": {"Br···H": 2.8, "Br···C": 3.62, "Br···N": 3.52, "Br···Al": 4.27}, "space_group": "P2_1/c", "hall_symbol": "-P 2ybc", "cell_Å_and_degrees": [6.689, 16.099, 10.18, 90.0, 116.997, 90.0], "fractional_sites": "Br 0.8418 0.6258 0.9372; Br 0.5367 0.6245 0.5177; Br 0.1562 0.6873 0.7223; Al 0.8120 0.6865 0.7239; N 0.7349 0.8030 0.7260; C 0.6420 0.9715 0.7205; C 0.8593 0.9419 0.8060; C 0.4722 0.9154 0.6386; C 0.9000 0.8574 0.8072; C 0.5239 0.8317 0.6431; H 0.6053 0.0377 0.7176; H 0.9977 0.9838 0.8712; H 0.2998 0.9358 0.5709; H 0.0675 0.8316 0.8717; H 0.3976 0.7856 0.5788"}, "gas": {"Al(py)Br3": {"search": "The learned potential OrbMol-v2 relaxed 16 shaken starts, with any groups turned, and no other isomer tried. DFT relaxed the shape that it has in the crystal's start, and the potential's lowest. They ended within 0.3 kJ/mol.", "ligand_atoms_at_bonding_distance": "Al has 3 Br and 1 N", "dipole_D": 9.07, "structure_Å": "Br -1.926 0.998 1.013; Br -0.848 -1.288 -1.917; Br 0.837 -1.622 1.551; Al -0.281 -0.283 0.063; N 1.098 1.074 -0.412; C 3.028 2.999 -0.945; C 2.577 2.791 0.359; C 2.495 2.227 -1.975; C 1.613 1.822 0.590; C 1.532 1.272 -1.674; H 3.786 3.756 -1.154; H 2.965 3.373 1.195; H 2.818 2.355 -3.008; H 1.225 1.618 1.590; H 1.077 0.636 -2.437"}}}, "run_times": ["r²SCAN single point on a molecule, to choose its spin, in VASP (15 atoms): 49 s on 16 vCPUs (Intel Xeon).", "rev-vdW-DF2 relaxation of a crystal and its cell in VASP (60 atoms): 334 s on 16 vCPUs (Intel Xeon).", "single points on a crystal, up to r²SCAN+rVV10, in VASP (60 atoms): 467 s on 16 vCPUs (AMD EPYC).", "single points on a crystal, up to PBE0, in VASP (60 atoms): 1,657 s on 16 vCPUs (AMD EPYC).", "rev-vdW-DF2 single point on a molecule in its crystal's shape, in VASP (15 atoms): 81 s on 16 vCPUs (AMD EPYC).", "a search of a molecule's shapes, with the learned potential OrbMol-v2 (15 atoms): 19 s on 8 vCPUs (AMD EPYC).", "rev-vdW-DF2 relaxation of a molecule in VASP, 2 runs (15 atoms): 177 to 613 s each on 16 vCPUs (AMD EPYC).", "single points on a molecule, up to r²SCAN+rVV10, in VASP (15 atoms): 349 s on 16 vCPUs (AMD EPYC).", "single points on a molecule, up to PBE0, in VASP (15 atoms): 73 s on 16 vCPUs (AMD EPYC)."]}